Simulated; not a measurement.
{"formula": "Na2SO3", "space_group": "P-3", "property": "relaxed structure and ground state", "method": {"name": "HSEsol", "program": "dft", "in_general": "The crystal is relaxed with density functional theory in a plane-wave PAW code, using HSEsol, a hybrid of PBEsol with a quarter of exact exchange at short range, with spin. DFT starts from a learned potential's guess (PET-MAD or PET-OMat) where that lies near the starting structure, and from the starting structure too where the guess goes far. A few collinear magnetic orders are tried wherever a moment survives, and the relaxation keeps the starting symmetry unless such an order lowers it. All this is at 0 K, for perfectly ordered crystals, without zero-point energy, spin–orbit coupling, a Hubbard U or long-range dispersion forces. Here r²SCAN relaxes each crystal first and searches its magnetic orders. HSEsol then relaxes it again on a coarser k-mesh, and its energy is corrected to the usual mesh by the change that r²SCAN shows between the two. In HSE06, where we tested it, that leaves an error of about 2 meV per atom in an insulator, and up to 20 in a metal. Where both functionals give a crystal no moments and a gap of over 0.15 eV, and r²SCAN shows that the coarser mesh displaces its structure, that is corrected in the same way.", "caveats": ["HSEsol keeps HSE06's screening length, which HSE06's authors chose partly by its agreement with 13 solids' measured band gaps, and this crystal may have been among them."]}, "values": {"volume_Å3_per_atom": 12.82, "density_g_per_cm3": 2.72, "formation_energy_eV_per_atom": -1.777, "band_gap_eV": 6.42, "least_direct_gap_eV": 6.7, "magnetic_order": "none"}, "structure": {"cell": {"a": 5.421, "c": 6.047}, "sites": [["Na", "1a", 0, 0, 0], ["Na", "1b", 0, 0, 0.5], ["Na", "2d", "1/3", "2/3", 0.1624], ["S", "2d", "1/3", "2/3", 0.6644], ["O", "6g", 0.1212, 0.3822, 0.7661]], "relaxed_in": "HSEsol", "starting_structure": "a calculated one from the Materials Project", "before_relaxation": {"space_group": "P-3", "cell": {"a": 5.523, "c": 6.199}, "sites": [["Na", "1a", 0, 0, 0], ["Na", "1b", 0, 0, 0.5], ["Na", "2d", "1/3", "2/3", 0.1659], ["S", "2d", "1/3", "2/3", 0.6649], ["O", "6g", 0.1208, 0.3823, 0.7652]]}}, "notes_on_the_results": {"notes": ["Relaxed Na₂SO₃: space group P-3, 12 atoms in the primitive cell, 12.82 Å³ per atom, 2.72 g/cm³", "Neighbours: Na1 has 6 O at 2.32 Å [NaO₆ octahedron, angles 87 to 93°]. Na2 has 6 O at 2.44 Å [NaO₆ octahedron, angles 81 to 99°]. Na3 has 6 O (3 at 2.38 and 3 at 2.77 Å) and 2 S at 3.01 and 3.04 Å [3 more O at 3.13 Å]. S has 3 O at 1.52 Å and 2 Na at 3.01 and 3.04 Å. O has 1 S at 1.52 Å and 4 Na (3 at 2.32 to 2.44 and 1 at 2.77 Å). The shortest Na–Na distance is 3.02 Å.", "Formation energy: −1.777 eV per atom, from bcc Na (space group Im-3m), orthorhombic S₈ (space group Fddd) and O₂ molecules.", "Magnetism: no moments.", "r²SCAN had relaxed the crystal to 12.97 Å³ per atom.", "Band gap (HSEsol): 6.42 eV, indirect, from A to a point near k = (0.33, 0.33, 0.13). The least direct gap is 6.70 eV, at a point near k = (0.29, 0.29, 0.17). On this structure r²SCAN's gap is 5.47 eV, and its least direct gap is 5.74 eV. Here k is in the reciprocal axes of the conventional cell."]}, "run_times": {"this_calculation": ["r²SCAN single point, 4 runs (12 atoms): from 4 s (18 k-points) to 15 s (294 k-points) on 4 vCPUs (Intel Xeon), summing to 38 s.", "r²SCAN relaxation (12 atoms, 72 k-points, 6 steps): 12 s on 4 vCPUs (Intel Xeon).", "HSEsol relaxation (12 atoms, 18 k-points, 5 steps): 2.7 min on 16 vCPUs (AMD EPYC).", "r²SCAN single point with band energies, 3 runs (12 atoms, 72 k-points): from 6 s (bands at 40 k-points) to 7 s (bands at 89 k-points) on 4 vCPUs (Intel Xeon), summing to 19 s.", "HSEsol single point with band energies (12 atoms, 36 k-points, bands at 3 k-points): 28 s on 16 vCPUs (Intel Xeon).", "Together these used 55 vCPU-minutes."]}}